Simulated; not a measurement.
{"formula": "Hf2ON2", "space_group": "P1", "property": "relaxed structure and formation energy", "method": {"name": "r²SCAN", "program": "dft", "known_error": "On compounds other than oxides and halides in our tests, it missed measured formation enthalpies by 0.06 eV per atom and volumes by 1.6% on average. Its competing phases and elements may have used any of our builds. Put on one zero, their energies agreed within 0.13 meV per atom in nine of ten, but about one magnetic run in fifty ended in another state."}, "notes": ["A learned potential took the relaxation's first steps, and DFT finished it. No distortion of lower symmetry was looked for, except any that an order of spins or orbitals brings, so the crystal may be unstable against one.", "The values with spin–orbit coupling rest on a further run, with no atom moved. All the others leave it out.", "The hull is built from a list of measured and predicted phases of these elements, in the same method. Most of those were relaxed by a learned potential and then loosely by DFT, which in a few left the potential's cell as it was.", "In our tests the cohesive energies of 22 transition metals missed by 0.4 eV per atom on average, and a compound carries its elements' errors in proportion.", "A label such as Hf1 counts that element's sites, in the structure's order.", "The formation energy is relative to hcp Hf, O₂ molecules and N₂ molecules.", "The gap in r²SCAN is typically 20 to 30% too narrow, by our tests."], "structure": {"cell": {"a": 8.693, "b": 8.703, "c": 8.711, "alpha": 109.41, "beta": 109.48, "gamma": 109.4}, "sites": [["Hf", "1a", 0, 0, 0], ["Hf", "1a", 0.0041, 0.4779, 0.4836], ["Hf", "1a", 0.0356, 0.2459, 0.776], ["Hf", "1a", 0.2165, 0.453, 0.2399], ["Hf", "1a", 0.2462, 0.6942, 0.9542], ["Hf", "1a", 0.2524, 0.2067, 0.4536], ["Hf", "1a", 0.2951, 0.0305, 0.7478], ["Hf", "1a", 0.4741, 0.7377, 0.6999], ["Hf", "1a", 0.4897, 0.4702, 0.9807], ["Hf", "1a", 0.5128, 0.9926, 0.5034], ["Hf", "1a", 0.534, 0.238, 0.2771], ["Hf", "1a", 0.7265, 0.9631, 0.2468], ["Hf", "1a", 0.7457, 0.7738, 0.5276], ["Hf", "1a", 0.7542, 0.2757, 0.0286], ["Hf", "1a", 0.7777, 0.5151, 0.7393], ["Hf", "1a", 0.9594, 0.7292, 0.2002], ["O", "1a", 0.0379, 0.9679, 0.7528], ["O", "1a", 0.059, 0.7664, 0.0136], ["O", "1a", 0.2295, 0.7636, 0.7345], ["O", "1a", 0.2308, 0.9407, 0.4548], ["O", "1a", 0.4503, 0.9522, 0.2138], ["O", "1a", 0.5137, 0.7352, 0.9625], ["O", "1a", 0.739, 0.7102, 0.2642], ["O", "1a", 0.7595, 0.5234, 0.4709], ["N", "1a", 0.0152, 0.5399, 0.2708], ["N", "1a", 0.2422, 0.4559, 0.5083], ["N", "1a", 0.2614, 0.2543, 0.7178], ["N", "1a", 0.2722, 0.2238, 0.2147], ["N", "1a", 0.2792, 0.5072, 0.0386], ["N", "1a", 0.4709, 0.7168, 0.4452], ["N", "1a", 0.4878, 0.2491, 0.0245], ["N", "1a", 0.5374, 0.2593, 0.5338], ["N", "1a", 0.5427, 0.0201, 0.7604], ["N", "1a", 0.7314, 0.4842, 0.9493], ["N", "1a", 0.7317, 0.7476, 0.7637], ["N", "1a", 0.7742, 0.2159, 0.2572], ["N", "1a", 0.7764, 0.0304, 0.5217], ["N", "1a", 0.954, 0.2124, 0.9752], ["N", "1a", 0.9657, 0.9928, 0.2287], ["N", "1a", 0.9894, 0.4497, 0.721]], "relaxed_in": "r²SCAN", "before_relaxation": {"source": "a calculated one from the Materials Project", "space_group": "P1", "cell": {"a": 8.663, "b": 8.672, "c": 8.68, "alpha": 109.42, "beta": 109.47, "gamma": 109.4}, "sites": [["Hf", "1a", 0, 0, 0], ["Hf", "1a", 0.0037, 0.4786, 0.484], ["Hf", "1a", 0.0355, 0.246, 0.7764], ["Hf", "1a", 0.2158, 0.4529, 0.2402], ["Hf", "1a", 0.2459, 0.6944, 0.9541], ["Hf", "1a", 0.252, 0.2067, 0.4537], ["Hf", "1a", 0.2948, 0.0308, 0.7478], ["Hf", "1a", 0.4735, 0.7379, 0.7001], ["Hf", "1a", 0.4896, 0.4708, 0.9815], ["Hf", "1a", 0.5119, 0.9924, 0.503], ["Hf", "1a", 0.5341, 0.2383, 0.2776], ["Hf", "1a", 0.7257, 0.9629, 0.247], ["Hf", "1a", 0.7455, 0.7742, 0.528], ["Hf", "1a", 0.7538, 0.276, 0.0289], ["Hf", "1a", 0.7776, 0.5155, 0.7395], ["Hf", "1a", 0.9589, 0.7297, 0.2002], ["O", "1a", 0.0378, 0.9685, 0.7529], ["O", "1a", 0.0583, 0.7663, 0.0132], ["O", "1a", 0.2293, 0.7639, 0.7345], ["O", "1a", 0.23, 0.941, 0.4548], ["O", "1a", 0.4501, 0.952, 0.2139], ["O", "1a", 0.5129, 0.7349, 0.9623], ["O", "1a", 0.7386, 0.7109, 0.2646], ["O", "1a", 0.7594, 0.5239, 0.4717], ["N", "1a", 0.0145, 0.54, 0.2708], ["N", "1a", 0.2416, 0.456, 0.5083], ["N", "1a", 0.2614, 0.2547, 0.7182], ["N", "1a", 0.2721, 0.2238, 0.2152], ["N", "1a", 0.2786, 0.5073, 0.0388], ["N", "1a", 0.4703, 0.7168, 0.4455], ["N", "1a", 0.4877, 0.2493, 0.025], ["N", "1a", 0.5371, 0.2592, 0.5339], ["N", "1a", 0.5422, 0.0204, 0.7605], ["N", "1a", 0.7308, 0.4848, 0.9495], ["N", "1a", 0.7315, 0.7481, 0.764], ["N", "1a", 0.7738, 0.2162, 0.2577], ["N", "1a", 0.7758, 0.0306, 0.5221], ["N", "1a", 0.9537, 0.2126, 0.9757], ["N", "1a", 0.965, 0.9927, 0.2284], ["N", "1a", 0.9894, 0.45, 0.7212]]}}, "values": {"formation_energy_eV_per_atom": -2.466, "energy_above_hull_meV_per_atom": 2, "cohesive_energy_eV_per_atom": 7.49, "band_gap_eV": 2.37, "gap_is_direct": false, "least_direct_gap_eV": 2.41, "density_g_per_cm3": 10.48, "volume_Å3_per_atom": 12.7, "magnetic_order": "none", "formation_energy_with_spin_orbit_eV_per_atom": -2.462, "band_gap_with_spin_orbit_eV": 2.36, "least_direct_gap_with_spin_orbit_eV": 2.41, "dimensions_of_bonding": 3, "is_polar": true, "nearest_neighbours_Å": {"Hf–N": 2.06, "Hf–O": 2.08}, "neighbours": {"Hf1, Hf2, Hf8, Hf9 and Hf10": "4 N at 2.08 to 2.21 Å and 2 O at 2.20 to 2.32 Å", "Hf3 and Hf6": "5 N at 2.10 to 2.24 Å and 1 O at 2.26 to 2.37 Å", "Hf4 and Hf14": "6 N at 2.13 to 2.26 Å", "Hf5": "2 N at 2.06 and 2.14 Å and 4 O at 2.08 to 2.20 Å", "Hf7, Hf13 and Hf16": "3 N at 2.07 to 2.20 Å and 3 O at 2.12 to 2.21 Å", "Hf11": "4 N at 2.11 to 2.22 Å and 2 O at 2.15 Å", "Hf12": "3 N (1 at 2.06, 1 at 2.07 and 1 at 2.11 Å) and 3 O (1 at 2.18 and 2 at 2.29 Å)", "Hf15": "4 N at 2.07 to 2.15 Å and 2 O at 2.32 and 2.36 Å", "O1, O2, O3, O4, O5, O6, O7 and O8": "4 Hf at 2.08 to 2.37 Å", "N1, N2, N3, N4, N5, N6, N7, N8, N9, N10, N11, N12, N13, N14, N15 and N16": "4 Hf at 2.06 to 2.26 Å"}, "shortest_distances_of_other_pairs_Å": {"Hf–Hf": 3.14}, "lowest_mixture_of_other_formulas": [{"formula": "Hf3O3N2", "space_group": "Cmc2_1", "share_of_atoms": 0.533, "formation_energy_eV_per_atom": -2.988, "structure_is_from": "our own calculations"}, {"formula": "Hf3N4", "space_group": "Pnma", "share_of_atoms": 0.467, "formation_energy_eV_per_atom": -1.873, "structure_is_from": "the Materials Project"}], "energy_above_that_mixture_meV_per_atom": 2}, "notes_on_the_results": {"notes": ["Through its 0 to 4 O and 2 to 6 N, each Hf shares edges with 6 Hf, and corners with 6 Hf (Hf–N/O–Hf 119 to 131°).", "Another structure of this formula, one from the Materials Project in space group P1 too, lies 4 meV per atom below the crystal, which counts as a tie, and has nearly the same volume.", "No moments survive from a start with parallel spins.", "The band gap is indirect, from a point near k = (0.21, 0.23, −0.2) to Γ. At their nearest, the two edges' k-points lie 0.27 Å⁻¹ apart. The least direct gap lies at Γ. Here k is in the reciprocal axes of the conventional cell."]}, "run_times": {"relaxation_and_ground_state": ["The learned potential PET-MAD, first guess at the structure, which DFT may not use (40 atoms): 17 s on 4 vCPUs (Intel Xeon).", "r²SCAN single point, 3 runs (40 atoms): from 22 s (18 k-points) to 1.7 min (96 k-points) on 16 vCPUs (AMD EPYC), summing to 2.9 min.", "r²SCAN relaxation (40 atoms, 3×3×3 k-mesh, 6 steps): 53 s on 16 vCPUs (AMD EPYC).", "r²SCAN single point with band energies, 2 runs (40 atoms, 3×3×3 k-mesh): 51 s (bands at 25 k-points) and 2.3 min (bands at 127 k-points) on 16 vCPUs (AMD EPYC).", "r²SCAN+SOC single point with band energies (40 atoms, 18 k-points, bands at 15 k-points): 2.3 min on 16 vCPUs (AMD EPYC).", "Together these used 2.5 vCPU-hours."]}}